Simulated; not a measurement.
{"formula": "CaNb2O6", "space_group": "Pbcn", "property": "relaxed structure and ground state", "method": {"name": "rev-vdW-DF2", "program": "VASP 6.6.1", "in_general": "The crystal is relaxed with density functional theory in VASP, a plane-wave PAW code, using rev-vdW-DF2, a nonlocal van der Waals functional, with spin. DFT starts from a learned potential's guess (PET-MAD or PET-OMat) where that lies near the starting structure, and from the starting structure too where the guess goes far. A few collinear magnetic orders are tried wherever a moment survives, and the relaxation keeps the starting symmetry unless such an order lowers it. All this is at 0 K, for perfectly ordered crystals, without zero-point energy, spin–orbit coupling or a Hubbard U. VASP gives the energies, forces and stresses, and our own optimiser moves the atoms and the cell, with the stress corrected for the finite cutoff."}, "structure": {"cell": {"a": 15.006, "b": 5.786, "c": 5.226}, "sites": [["Ca", "4c", 0, 0.2216, 0.25], ["Nb", "8d", 0.165, 0.3145, 0.7002], ["O", "8d", 0.0882, 0.0971, 0.5944], ["O", "8d", 0.0991, 0.4296, 0.9921], ["O", "8d", 0.2427, 0.3606, 0.3754]], "relaxed_in": "rev-vdW-DF2", "starting_structure": "a measured one from the Crystallography Open Database", "before_relaxation": {"space_group": "Pbcn", "cell": {"a": 14.926, "b": 5.752, "c": 5.204}, "sites": [["Ca", "4c", 0, 0.2244, 0.25], ["Nb", "8d", 0.1653, 0.3166, 0.7013], ["O", "8d", 0.0893, 0.0997, 0.596], ["O", "8d", 0.1003, 0.428, 0.9944], ["O", "8d", 0.2424, 0.3649, 0.3734]]}}, "values": {"volume_Å3_per_atom": 12.61, "density_g_per_cm3": 4.71, "formation_energy_eV_per_atom": -3.045, "band_gap_eV": 3.73, "least_direct_gap_eV": 3.8, "magnetic_order": "none"}, "measured": ["Measured at an unlisted temperature: a = 14.926 Å, b = 5.752 Å and c = 5.204 Å (Cummings and Simonsen, American Mineralogist 55, 90, 1970; COD 9000191). The relaxed volume is 1.6% larger. In the measured cell, the relaxed fractional coordinates put every atom within 0.03 Å of its measured place."], "notes_on_the_results": {"notes": ["Relaxed CaNb₂O₆: space group Pbcn, 36 atoms in the primitive cell, 12.61 Å³ per atom, 4.71 g/cm³", "Neighbours: Ca has 8 O (6 at 2.34 to 2.41 and 2 at 2.81 Å). Nb has 6 O (5 at 1.79 to 2.09 and 1 at 2.39 Å) [NbO₆ octahedron, uneven bonds, angles 71 to 104°]. O1 has 1 Nb at 1.79 Å and 2 Ca at 2.35 and 2.41 Å. O2 has 2 Nb at 1.94 and 2.09 Å (114° apart) and 2 Ca at 2.34 and 2.81 Å. O3 has 3 Nb (1 at 1.94, 1 at 2.08 and 1 at 2.39 Å, the nearest two 136° apart). The shortest Nb–Nb distance is 3.38 Å, Ca–Nb 3.46 Å and Ca–Ca 3.66 Å.", "Formation energy: −3.045 eV per atom, from fcc Ca (space group Fm-3m), bcc Nb (space group Im-3m) and O₂ molecules.", "Magnetism: no moments survive from a start with parallel spins.", "Band gap (rev-vdW-DF2): 3.73 eV, indirect, from a point near k = (0, 0, 0.31) to Γ. The least direct gap is 3.80 eV, at Γ. Here k is in the reciprocal axes of the conventional cell."]}, "run_times": {"this_calculation": ["VASP, rev-vdW-DF2 single point, 2 runs (36 atoms): 6.7 min (50 k-points) and 12 min (12 k-points, spin-polarised, light settings) on 32 vCPUs.", "The learned potential PET-OMat, finite-difference Hessian to precondition DFT's relaxation (36 atoms): 12 s on 4 vCPUs (AMD EPYC).", "VASP, rev-vdW-DF2 relaxation (36 atoms, 12 k-points, 4 steps): 11 min on 32 vCPUs (AMD EPYC).", "VASP, rev-vdW-DF2 single point with band energies (36 atoms, 24 k-points, bands at 59 k-points): 11 min on 32 vCPUs (AMD EPYC).", "Together these used 22 vCPU-hours."]}}